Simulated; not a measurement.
{"formula": "C8H6N2S6", "space_group": "P2_1/c", "property": "band gap", "method": {"name": "HSE06, without phonons or spin–orbit coupling, but for the values that name the coupling", "program": "dft", "known_error": ""}, "notes": ["HSE06's band edges were sought on its k-mesh, at points where the ground state's bands lie at or near their edges, and where its own levels pointed to a narrower gap. So a place that symmetry doesn't fix is usually taken from those bands, and is only rough.", "Coordinates of k are in the reciprocal axes of the conventional cell."], "structure": {"cell": {"a": 3.989, "b": 9.927, "c": 14.789, "beta": 95.4}, "sites": [["C", "4e", 0.0181, 0.1851, 0.4629], ["C", "4e", 0.0478, 0.0398, 0.4653], ["C", "4e", 0.1404, 0.1183, 0.8698], ["C", "4e", 0.2609, 0.1455, 0.3285], ["H", "4e", 0.1175, 0.5804, 0.6367], ["H", "4e", 0.2571, 0.1002, 0.8075], ["H", "4e", 0.2801, 0.0682, 0.9272], ["N", "4e", 0.1402, 0.2375, 0.3864], ["S", "4e", 0.1388, 0.7218, 0.4587], ["S", "4e", 0.2195, 0.5194, 0.8691], ["S", "4e", 0.4268, 0.1767, 0.2332]], "relaxed_in": "r²SCAN+rVV10", "starting_structure": "a measured one from the Crystallography Open Database"}, "values": {"band_gap_eV": 1.05, "gap_type": "indirect", "valence_top_at": "zone-boundary point k = (0.5, 0, 0)", "conduction_bottom_at": "Γ", "least_direct_gap_eV": 1.31, "least_direct_gap_at": "near k = (0.32, 0, 0)", "band_gap_with_spin_orbit_eV": 1.05}, "ground_state": {"method": "r²SCAN+rVV10", "program": "dft", "energy_above_hull_meV_per_atom": 220, "band_gap_eV": 0.61, "magnetic_order": "none"}, "notes_on_the_results": {"notes": ["Spin–orbit coupling doesn't change the gap in r²SCAN on this structure, and so is taken not to change HSE06's."]}, "run_times": {"this_property": ["HSE06 single point with band energies (44 atoms, 28 k-points, bands at 7 k-points): 25 s on 32 vCPUs (AMD EPYC).", "r²SCAN single point, 2 runs (44 atoms): 6 s (20 k-points) and 11 s (72 k-points) on 16 vCPUs (AMD EPYC).", "r²SCAN single point with band energies, 3 runs (44 atoms, 48 k-points): from 11 s (bands at 11 k-points) to 20 s (bands at 104 k-points) on 16 vCPUs (AMD EPYC), summing to 49 s.", "r²SCAN+SOC single point with band energies (44 atoms, 36 k-points, with a search for the band edges over many further k-points): 25 s on 16 vCPUs (AMD EPYC).", "Together these used 38 vCPU-minutes.", "Of these, the runs added for a study of the band edges with spin–orbit coupling (methods run: r²SCAN, r²SCAN+SOC) used 24 vCPU-minutes.", "A calculation may also rest on runs that weren't added for it."]}}